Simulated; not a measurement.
{"material": "amorphous B₂Hf₂O₇ on SiGe₃", "family": "amorphous insulators on silicon, germanium and other cubic channels", "design": {"channel": "SiGe3", "host": "Hf", "guest": "B", "share": 0.5, "nitrogen": 0}, "what": "one periodic stack of amorphous B₂Hf₂O₇ and SiGe₃(001), with two interfaces", "formula": "Hf24B24Ge64O100Si24", "method": "A stack is periodic, with two abrupt interfaces on SiGe₃(001), and has no native oxide, interlayer, hydrogen or fixed charge. The insulator has just enough extra anions to take the electrons of the faces' cut bonds. The channel is an unstrained, ordered cell of eight atoms, and not a random alloy. The insulator was melted and quenched between the faces by the learned potential PET-MAD, with every mass set to 25 u, under restraints that keep the channel whole, its back bonds free of anions, the anions apart and the film unpolarised. Then r²SCAN relaxed it for up to about eight steps at one k-point, with the channel's inner planes held, and lined up the two sides by the potentials at their atoms. The insulator's edges are medians over 6 cells of the glass alone, which PET-MAD quenched and r²SCAN relaxed. They are from PBE0 with 1/ε∞ of exact exchange, in one snapshot of PET-MAD's zero-point and 300 K vibrations. The channel's edges are HSE06's at r²SCAN's lattice, with the valence edge raised as spin–orbit coupling raises r²SCAN's. The code is our DFT code, but for the channel's lattice and spin–orbit shift and the glass's ε∞, which are VASP's.", "check_against_measurements": {"summary": "This method failed its check, against internal photoemission from one group on 12 channels and photoemission from seven groups on silicon. Between channels, a change in the insulator's conduction edge over the channel's valence edge was 0.68 eV off (root mean square), where 0.5 was allowed and predicting no change gives 0.70. A change of insulator was 0.69 eV off for electrons, against 0.64, and 0.87 for holes, against 0.92. Without silica, both were about twice as far off as predicting no change. Against internal photoemission, the conduction edges of insulators other than silica lay 0.5 eV too low on silicon, on average, and 0.5 eV too high on germanium. Barriers for holes were 0.7 eV too high on average, and Al₂O₃'s and HfO₂'s on silicon 0.9 to 2.3 eV too high. Nine of the alloy channels weren't compared, SiGe among them. The channel's gap, which the barrier for electrons subtracts, is unchecked, as are the density, the permittivity and the bonds.", "properties": {}}, "caveats": ["The potential feels no long-range field, and it sets where the ions near the interface end up, and so the interface's dipole. Melting eight pairs again in r²SCAN moved their mean barriers by up to 0.7 eV, and the standard errors leave that out.", "A stack has a gap if r²SCAN gives it over 0.3 eV at its one k-point. The others are averaged in, and the mean is unsound if they are the majority.", "By our own rule, a cell is partly crystallised if its cations' strongest Bragg peak is over half a perfect crystal's. Glassy ones have 0.15 to 0.4 of it, and some lie between.", "The hybrid's gaps of these glasses can miss those of real films by about 2 eV either way. Silica's is 9.9 eV against a measured 8.9 (Afanas'ev and Stesmans, 2000)."], "this_stack": {"electron_barrier_ev": 2.625, "hole_barrier_ev": 3.88, "r2scan_gap_at_one_k_point_ev": 0.475}, "mean_of_all_stacks": {"electron_barrier_ev": 2.792, "hole_barrier_ev": 3.714, "percent_with_a_gap": 90.0}, "partly_crystallised": false, "strongest_bragg_peak_of_the_cations": 0.131, "mean_atom_of_the_channel_faces": {"bonds_to_insulator_anions": 1.938, "bonds_to_insulator_cations": 0.0, "bonds_along_the_face": 0.0, "share_with_under_four_bonds": 0.125}, "largest_force_left_ev_angstrom": 0.343, "quench_ps": 13.8, "structure_from_learned_potential": {"lattice_angstrom": [[11.229, 0.0, 0.0], [0.0, 11.229, 0.0], [0.0, 0.0, 34.113]], "sites_fractional": [["Ge", 0.0016, 0.0036, 0.4013], ["Ge", 0.2156, 0.2095, 0.4122], ["Ge", 0.0142, 0.4952, 0.4114], ["Ge", 0.2883, 0.8036, 0.4091], ["Ge", 0.5063, 0.9964, 0.3952], ["Ge", 0.6988, 0.2118, 0.4125], ["Ge", 0.4804, 0.5073, 0.4126], ["Ge", 0.7873, 0.7939, 0.4262], ["Ge", 0.3624, 0.1243, 0.3655], ["Ge", 0.3723, 0.6371, 0.3684], ["Ge", 0.86, 0.13, 0.3685], ["Ge", 0.8696, 0.6289, 0.3765], ["Si", 0.1309, 0.3692, 0.3697], ["Si", 0.132, 0.8774, 0.3656], ["Si", 0.611, 0.3741, 0.3727], ["Si", 0.6483, 0.866, 0.3677], ["Si", 0.2473, 0.9985, 0.3258], ["Si", 0.2506, 0.4998, 0.3304], ["Si", 0.7502, 0.9991, 0.3274], ["Si", 0.7472, 0.4984, 0.3336], ["Ge", 0.9988, 0.2528, 0.3298], ["Ge", 0.999, 0.7441, 0.331], ["Ge", 0.4967, 0.2526, 0.329], ["Ge", 0.5083, 0.7529, 0.3289], ["Ge", 0.1264, 0.1236, 0.288], ["Ge", 0.3736, 0.3764, 0.288], ["Ge", 0.1264, 0.6236, 0.288], ["Ge", 0.3736, 0.8764, 0.288], ["Ge", 0.6264, 0.1236, 0.288], ["Ge", 0.8736, 0.3764, 0.288], ["Ge", 0.6264, 0.6236, 0.288], ["Ge", 0.8736, 0.8764, 0.288], ["Ge", 0.0014, 0.9986, 0.246], ["Ge", 0.2486, 0.2514, 0.246], ["Ge", 0.0014, 0.4986, 0.246], ["Ge", 0.2486, 0.7514, 0.246], ["Ge", 0.5014, 0.9986, 0.246], ["Ge", 0.7486, 0.2514, 0.246], ["Ge", 0.5014, 0.4986, 0.246], ["Ge", 0.7486, 0.7514, 0.246], ["Ge", 0.3736, 0.1236, 0.2048], ["Ge", 0.3736, 0.6236, 0.2048], ["Ge", 0.8736, 0.1236, 0.2048], ["Ge", 0.8736, 0.6236, 0.2048], ["Si", 0.1264, 0.3764, 0.2048], ["Si", 0.1264, 0.8764, 0.2048], ["Si", 0.6264, 0.3764, 0.2048], ["Si", 0.6264, 0.8764, 0.2048], ["Si", 0.2486, 0.9986, 0.1646], ["Si", 0.2486, 0.4986, 0.1646], ["Si", 0.7486, 0.9986, 0.1646], ["Si", 0.7486, 0.4986, 0.1646], ["Ge", 0.0014, 0.2514, 0.1646], ["Ge", 0.0014, 0.7514, 0.1646], ["Ge", 0.5014, 0.2514, 0.1646], ["Ge", 0.5014, 0.7514, 0.1646], ["Ge", 0.1264, 0.1236, 0.1234], ["Ge", 0.3736, 0.3764, 0.1234], ["Ge", 0.1264, 0.6236, 0.1234], ["Ge", 0.3736, 0.8764, 0.1234], ["Ge", 0.6264, 0.1236, 0.1234], ["Ge", 0.8736, 0.3764, 0.1234], ["Ge", 0.6264, 0.6236, 0.1234], ["Ge", 0.8736, 0.8764, 0.1234], ["Ge", 0.9996, 0.0001, 0.0816], ["Ge", 0.2474, 0.2488, 0.0785], ["Ge", 0.0024, 0.5008, 0.0804], ["Ge", 0.2455, 0.7533, 0.0826], ["Ge", 0.5054, 0.0017, 0.0771], ["Ge", 0.7435, 0.2536, 0.0832], ["Ge", 0.506, 0.4985, 0.0828], ["Ge", 0.7519, 0.7506, 0.0779], ["Ge", 0.3762, 0.1273, 0.0339], ["Ge", 0.375, 0.6236, 0.0462], ["Ge", 0.8495, 0.1089, 0.045], ["Ge", 0.8901, 0.6333, 0.0356], ["Si", 0.1237, 0.3778, 0.0381], ["Si", 0.0962, 0.8482, 0.0445], ["Si", 0.6319, 0.3828, 0.041], ["Si", 0.6384, 0.8815, 0.0339], ["Si", 0.3382, 0.9953, 0.9781], ["Si", 0.2676, 0.4981, 0.0035], ["Si", 0.742, 0.9924, 0.9825], ["Si", 0.7811, 0.4716, 0.0005], ["Ge", 0.9679, 0.2524, 0.0075], ["Ge", 0.0149, 0.7596, 0.9864], ["Ge", 0.4794, 0.294, 0.9987], ["Ge", 0.4761, 0.7648, 0.0026], ["Hf", 0.8355, 0.951, 0.7774], ["O", 0.4312, 0.7832, 0.8193], ["O", 0.9625, 0.944, 0.8308], ["Hf", 0.1979, 0.1078, 0.5981], ["Hf", 0.1365, 0.5684, 0.7429], ["B", 0.9802, 0.2452, 0.5667], ["O", 0.738, 0.7485, 0.9275], ["Hf", 0.633, 0.6067, 0.9207], ["B", 0.2114, 0.8022, 0.8752], ["O", 0.1437, 0.5297, 0.6817], ["O", 0.5187, 0.6516, 0.6701], ["B", 0.389, 0.072, 0.782], ["O", 0.4972, 0.4696, 0.7047], ["O", 0.6581, 0.4045, 0.7568], ["Hf", 0.2546, 0.602, 0.4771], ["O", 0.2685, 0.0895, 0.7894], ["Hf", 0.6, 0.5463, 0.4971], ["O", 0.7122, 0.1467, 0.8852], ["B", 0.0256, 0.2804, 0.8444], ["O", 0.7265, 0.087, 0.6676], ["Hf", 0.1186, 0.042, 0.8135], ["O", 0.4399, 0.4394, 0.8049], ["B", 0.3788, 0.1426, 0.552], ["Hf", 0.3634, 0.3128, 0.502], ["O", 0.2168, 0.9216, 0.6058], ["B", 0.485, 0.7267, 0.5238], ["B", 0.5166, 0.7197, 0.7022], ["O", 0.2861, 0.2397, 0.4559], ["O", 0.2479, 0.424, 0.8254], ["O", 0.1163, 0.7455, 0.6368], ["O", 0.3459, 0.8591, 0.9943], ["Hf", 0.1182, 0.5135, 0.8586], ["O", 0.8921, 0.6825, 0.8556], ["O", 0.6806, 0.1214, 0.9782], ["O", 0.145, 0.7448, 0.7277], ["B", 0.131, 0.8672, 0.6287], ["O", 0.0267, 0.2909, 0.6599], ["O", 0.2948, 0.5079, 0.7608], ["B", 0.9919, 0.3659, 0.6306], ["Hf", 0.5139, 0.8298, 0.771], ["O", 0.9593, 0.5079, 0.8862], ["O", 0.2346, 0.019, 0.9457], ["O", 0.3036, 0.8068, 0.902], ["O", 0.2377, 0.5969, 0.9697], ["O", 0.9358, 0.2607, 0.5303], ["O", 0.81, 0.8237, 0.6561], ["B", 0.1062, 0.2088, 0.6731], ["O", 0.4779, 0.5095, 0.9139], ["O", 0.5983, 0.5735, 0.4391], ["Hf", 0.3422, 0.6309, 0.923], ["O", 0.5109, 0.402, 0.5082], ["O", 0.9829, 0.8779, 0.7287], ["O", 0.247, 0.4423, 0.5181], ["O", 0.1227, 0.5622, 0.4397], ["Hf", 0.8517, 0.0505, 0.8662], ["O", 0.4079, 0.9016, 0.4219], ["Hf", 0.4072, 0.8733, 0.5928], ["B", 0.4605, 0.7037, 0.8479], ["O", 0.0057, 0.1676, 0.9645], ["B", 0.9608, 0.4132, 0.7838], ["O", 0.0941, 0.1604, 0.7102], ["Hf", 0.5293, 0.5161, 0.7592], ["Hf", 0.243, 0.5966, 0.6293], ["O", 0.1347, 0.7081, 0.8706], ["O", 0.4359, 0.8264, 0.5395], ["O", 0.7607, 0.0666, 0.8139], ["O", 0.3784, 0.505, 0.6491], ["O", 0.8758, 0.3702, 0.9873], ["O", 0.7587, 0.9874, 0.7255], ["B", 0.2011, 0.5237, 0.5454], ["O", 0.6953, 0.9508, 0.9365], ["O", 0.7096, 0.5199, 0.9629], ["O", 0.3109, 0.2736, 0.8927], ["O", 0.6265, 0.6389, 0.79], ["O", 0.9629, 0.3365, 0.5934], ["O", 0.6701, 0.8691, 0.7944], ["Hf", 0.8516, 0.3462, 0.4883], ["O", 0.3807, 0.6183, 0.8586], ["O", 0.9612, 0.6228, 0.6933], ["O", 0.8848, 0.1539, 0.7102], ["O", 0.1008, 0.1059, 0.4259], ["O", 0.6002, 0.693, 0.5304], ["O", 0.4499, 0.0087, 0.9468], ["B", 0.7899, 0.0833, 0.7013], ["O", 0.0431, 0.1454, 0.5766], ["O", 0.1968, 0.5011, 0.5844], ["O", 0.9093, 0.9035, 0.4285], ["O", 0.9763, 0.4841, 0.6405], ["B", 0.2079, 0.2342, 0.8792], ["O", 0.3754, 0.0538, 0.58], ["O", 0.1712, 0.6288, 0.5285], ["O", 0.7228, 0.2946, 0.8112], ["O", 0.7636, 0.4842, 0.5038], ["Hf", 0.7229, 0.7251, 0.8293], ["O", 0.3643, 0.4021, 0.9878], ["O", 0.4211, 0.9719, 0.7612], ["O", 0.5904, 0.1008, 0.4234], ["O", 0.4237, 0.6473, 0.5], ["B", 0.7321, 0.8576, 0.9123], ["O", 0.4597, 0.6851, 0.7366], ["B", 0.867, 0.5752, 0.875], ["Hf", 0.5821, 0.1228, 0.9266], ["B", 0.4649, 0.5362, 0.6741], ["B", 0.0219, 0.5408, 0.6723], ["O", 0.5726, 0.8281, 0.7071], ["B", 0.0868, 0.8355, 0.7455], ["Hf", 0.4024, 0.413, 0.8695], ["O", 0.9928, 0.0813, 0.7663], ["O", 0.7459, 0.5563, 0.8751], ["Hf", 0.6057, 0.1802, 0.8333], ["O", 0.846, 0.4428, 0.7811], ["O", 0.3461, 0.7228, 0.6126], ["Hf", 0.9687, 0.7972, 0.6757], ["O", 0.0378, 0.4265, 0.7541], ["O", 0.2404, 0.5003, 0.8988], ["O", 0.1194, 0.8728, 0.7823], ["O", 0.8695, 0.7742, 0.7906], ["O", 0.2797, 0.219, 0.5562], ["B", 0.9528, 0.0654, 0.952], ["O", 0.5705, 0.7117, 0.8669], ["O", 0.3656, 0.4721, 0.4464], ["Hf", 0.3247, 0.0048, 0.8945], ["O", 0.1996, 0.175, 0.6502], ["O", 0.0071, 0.3783, 0.8211], ["O", 0.952, 0.0376, 0.9136], ["O", 0.4921, 0.6993, 0.9538], ["O", 0.9445, 0.3923, 0.4427], ["O", 0.4499, 0.164, 0.522], ["O", 0.7602, 0.8849, 0.8739], ["O", 0.0486, 0.9361, 0.6467], ["O", 0.5378, 0.3085, 0.865], ["O", 0.4813, 0.0655, 0.876], ["O", 0.9873, 0.1691, 0.8387], ["O", 0.2436, 0.7656, 0.4555], ["O", 0.1982, 0.9052, 0.8541], ["O", 0.4753, 0.1461, 0.7955], ["Hf", 0.668, 0.9184, 0.6651], ["B", 0.3212, 0.4565, 0.7959], ["Hf", 0.0205, 0.7681, 0.8234], ["O", 0.8898, 0.9859, 0.9775], ["B", 0.9913, 0.1325, 0.7295], ["O", 0.2001, 0.1175, 0.8669], ["O", 0.5143, 0.2652, 0.9494], ["O", 0.552, 0.9061, 0.6237], ["B", 0.7408, 0.3776, 0.7841], ["O", 0.108, 0.3093, 0.8735], ["O", 0.7421, 0.2429, 0.4601], ["O", 0.0904, 0.6139, 0.802]]}, "structure_after_r2scan": {"lattice_angstrom": [[11.229, 0.0, 0.0], [0.0, 11.229, 0.0], [0.0, 0.0, 34.113]], "sites_fractional": [["Ge", 0.0021, 0.0033, 0.4029], ["Ge", 0.2147, 0.2068, 0.4134], ["Ge", 0.0229, 0.4973, 0.4133], ["Ge", 0.2891, 0.807, 0.4121], ["Ge", 0.5106, 0.9948, 0.3984], ["Ge", 0.7021, 0.2112, 0.4121], ["Ge", 0.4869, 0.501, 0.4148], ["Ge", 0.7936, 0.7977, 0.4315], ["Ge", 0.3652, 0.1225, 0.3662], ["Ge", 0.3744, 0.6361, 0.3723], ["Ge", 0.861, 0.1261, 0.3686], ["Ge", 0.8705, 0.6297, 0.3768], ["Si", 0.13, 0.3662, 0.3693], ["Si", 0.1334, 0.8772, 0.3673], ["Si", 0.6114, 0.3716, 0.373], ["Si", 0.6522, 0.8608, 0.369], ["Si", 0.2472, 0.9981, 0.3267], ["Si", 0.252, 0.5008, 0.3316], ["Si", 0.7481, 0.9968, 0.328], ["Si", 0.7478, 0.4987, 0.3339], ["Ge", 0.9973, 0.2507, 0.3298], ["Ge", 0.9996, 0.7449, 0.3317], ["Ge", 0.4971, 0.2518, 0.3291], ["Ge", 0.5072, 0.7521, 0.3302], ["Ge", 0.1264, 0.1236, 0.288], ["Ge", 0.3736, 0.3764, 0.288], ["Ge", 0.1264, 0.6236, 0.288], ["Ge", 0.3736, 0.8764, 0.288], ["Ge", 0.6264, 0.1236, 0.288], ["Ge", 0.8736, 0.3764, 0.288], ["Ge", 0.6264, 0.6236, 0.288], ["Ge", 0.8736, 0.8764, 0.288], ["Ge", 0.0014, 0.9986, 0.246], ["Ge", 0.2486, 0.2514, 0.246], ["Ge", 0.0014, 0.4986, 0.246], ["Ge", 0.2486, 0.7514, 0.246], ["Ge", 0.5014, 0.9986, 0.246], ["Ge", 0.7486, 0.2514, 0.246], ["Ge", 0.5014, 0.4986, 0.246], ["Ge", 0.7486, 0.7514, 0.246], ["Ge", 0.3736, 0.1236, 0.2048], ["Ge", 0.3736, 0.6236, 0.2048], ["Ge", 0.8736, 0.1236, 0.2048], ["Ge", 0.8736, 0.6236, 0.2048], ["Si", 0.1264, 0.3764, 0.2048], ["Si", 0.1264, 0.8764, 0.2048], ["Si", 0.6264, 0.3764, 0.2048], ["Si", 0.6264, 0.8764, 0.2048], ["Si", 0.2486, 0.9986, 0.1646], ["Si", 0.2486, 0.4986, 0.1646], ["Si", 0.7486, 0.9986, 0.1646], ["Si", 0.7486, 0.4986, 0.1646], ["Ge", 0.0014, 0.2514, 0.1646], ["Ge", 0.0014, 0.7514, 0.1646], ["Ge", 0.5014, 0.2514, 0.1646], ["Ge", 0.5014, 0.7514, 0.1646], ["Ge", 0.1264, 0.1236, 0.1234], ["Ge", 0.3736, 0.3764, 0.1234], ["Ge", 0.1264, 0.6236, 0.1234], ["Ge", 0.3736, 0.8764, 0.1234], ["Ge", 0.6264, 0.1236, 0.1234], ["Ge", 0.8736, 0.3764, 0.1234], ["Ge", 0.6264, 0.6236, 0.1234], ["Ge", 0.8736, 0.8764, 0.1234], ["Ge", 0.9971, 0.005, 0.0818], ["Ge", 0.2452, 0.2506, 0.0788], ["Ge", 0.0014, 0.5015, 0.0807], ["Ge", 0.2466, 0.7528, 0.0833], ["Ge", 0.5045, 0.0027, 0.0774], ["Ge", 0.743, 0.2539, 0.0836], ["Ge", 0.5043, 0.5, 0.0834], ["Ge", 0.7476, 0.7537, 0.0787], ["Ge", 0.3761, 0.1309, 0.0349], ["Ge", 0.3734, 0.6239, 0.0461], ["Ge", 0.8465, 0.1103, 0.0442], ["Ge", 0.8806, 0.6307, 0.0373], ["Si", 0.1211, 0.3786, 0.0377], ["Si", 0.0925, 0.8477, 0.0467], ["Si", 0.6293, 0.3827, 0.0419], ["Si", 0.6365, 0.8841, 0.0333], ["Si", 0.3335, 0.0001, 0.9806], ["Si", 0.2664, 0.4972, 0.0046], ["Si", 0.7477, 0.0045, 0.9867], ["Si", 0.7734, 0.4745, 0.0014], ["Ge", 0.963, 0.2569, 0.0079], ["Ge", 0.0086, 0.7581, 0.9897], ["Ge", 0.4789, 0.2939, 0.9999], ["Ge", 0.4707, 0.7689, 0.0038], ["Hf", 0.8246, 0.9648, 0.7755], ["O", 0.4312, 0.7889, 0.8163], ["O", 0.9539, 0.9539, 0.8309], ["Hf", 0.2086, 0.1132, 0.5976], ["Hf", 0.1254, 0.58, 0.7404], ["B", 0.979, 0.2425, 0.5687], ["O", 0.7281, 0.7549, 0.928], ["Hf", 0.6247, 0.6124, 0.9216], ["B", 0.1999, 0.8164, 0.8742], ["O", 0.1448, 0.5338, 0.6795], ["O", 0.513, 0.6673, 0.6699], ["B", 0.3741, 0.0937, 0.7828], ["O", 0.5152, 0.4828, 0.7032], ["O", 0.6365, 0.3822, 0.7641], ["Hf", 0.2622, 0.6054, 0.4771], ["O", 0.2552, 0.1142, 0.7914], ["Hf", 0.606, 0.5416, 0.5003], ["O", 0.6983, 0.1519, 0.8855], ["B", 0.0139, 0.2935, 0.8424], ["O", 0.7303, 0.086, 0.6625], ["Hf", 0.1079, 0.0548, 0.8144], ["O", 0.4281, 0.4634, 0.8038], ["B", 0.3835, 0.1451, 0.5491], ["Hf", 0.366, 0.3211, 0.5009], ["O", 0.2232, 0.9253, 0.6071], ["B", 0.492, 0.7297, 0.5218], ["B", 0.512, 0.7332, 0.7024], ["O", 0.2798, 0.2393, 0.4575], ["O", 0.2365, 0.4426, 0.8229], ["O", 0.1233, 0.7473, 0.6367], ["O", 0.3387, 0.8642, 0.9974], ["Hf", 0.1075, 0.5287, 0.8565], ["O", 0.877, 0.6845, 0.8514], ["O", 0.6774, 0.1292, 0.9801], ["O", 0.138, 0.7605, 0.7259], ["B", 0.135, 0.8693, 0.6285], ["O", 0.0359, 0.2922, 0.6597], ["O", 0.2846, 0.5219, 0.7576], ["B", 0.9892, 0.364, 0.6316], ["Hf", 0.4974, 0.8552, 0.768], ["O", 0.9522, 0.5197, 0.8856], ["O", 0.2279, 0.0279, 0.949], ["O", 0.2861, 0.817, 0.9033], ["O", 0.2349, 0.5954, 0.9707], ["O", 0.9343, 0.2524, 0.5323], ["O", 0.8087, 0.8206, 0.6593], ["B", 0.112, 0.2074, 0.673], ["O", 0.4653, 0.5211, 0.9133], ["O", 0.6072, 0.5599, 0.442], ["Hf", 0.3315, 0.6424, 0.9238], ["O", 0.5096, 0.4082, 0.5165], ["O", 0.9748, 0.8897, 0.7274], ["O", 0.2422, 0.443, 0.5172], ["O", 0.1416, 0.5715, 0.4344], ["Hf", 0.8397, 0.0598, 0.8657], ["O", 0.409, 0.9047, 0.4252], ["Hf", 0.4088, 0.8729, 0.5894], ["B", 0.4537, 0.7138, 0.8467], ["O", 0.0013, 0.1771, 0.9639], ["B", 0.9535, 0.4109, 0.7797], ["O", 0.0943, 0.1589, 0.71], ["Hf", 0.5353, 0.5193, 0.7593], ["Hf", 0.2451, 0.5987, 0.6272], ["O", 0.1191, 0.7265, 0.8682], ["O", 0.4426, 0.8312, 0.5362], ["O", 0.7481, 0.0714, 0.8134], ["O", 0.3793, 0.5124, 0.6508], ["O", 0.8691, 0.3742, 0.9882], ["O", 0.7476, 0.0002, 0.7236], ["B", 0.1988, 0.5247, 0.5444], ["O", 0.6952, 0.9583, 0.9401], ["O", 0.6993, 0.5269, 0.9647], ["O", 0.2995, 0.2929, 0.8904], ["O", 0.64, 0.6265, 0.7911], ["O", 0.9532, 0.3323, 0.5953], ["O", 0.6553, 0.8756, 0.7918], ["Hf", 0.8578, 0.3464, 0.4905], ["O", 0.3689, 0.6355, 0.8587], ["O", 0.9653, 0.6224, 0.6951], ["O", 0.8851, 0.1552, 0.7061], ["O", 0.0982, 0.1065, 0.4276], ["O", 0.6049, 0.694, 0.531], ["O", 0.4432, 0.0071, 0.9482], ["B", 0.7883, 0.0875, 0.6973], ["O", 0.0513, 0.1496, 0.5795], ["O", 0.1929, 0.5014, 0.5836], ["O", 0.9122, 0.9063, 0.4322], ["O", 0.9696, 0.4816, 0.6422], ["B", 0.1962, 0.2492, 0.8786], ["O", 0.3797, 0.0528, 0.5762], ["O", 0.1733, 0.6314, 0.5276], ["O", 0.7341, 0.2987, 0.8182], ["O", 0.7675, 0.4784, 0.5092], ["Hf", 0.7099, 0.7361, 0.8277], ["O", 0.3635, 0.4017, 0.9896], ["O", 0.3995, 0.9938, 0.7607], ["O", 0.5954, 0.1006, 0.4257], ["O", 0.4309, 0.6504, 0.4978], ["B", 0.7268, 0.8665, 0.9144], ["O", 0.466, 0.695, 0.738], ["B", 0.8563, 0.581, 0.8741], ["Hf", 0.5779, 0.1191, 0.9292], ["B", 0.4689, 0.5476, 0.6739], ["B", 0.0227, 0.5411, 0.6718], ["O", 0.5581, 0.8476, 0.7056], ["B", 0.0797, 0.8503, 0.7445], ["Hf", 0.3903, 0.4315, 0.8672], ["O", 0.9814, 0.0914, 0.7655], ["O", 0.7376, 0.5592, 0.878], ["Hf", 0.5953, 0.196, 0.8352], ["O", 0.8379, 0.4186, 0.771], ["O", 0.3482, 0.719, 0.6066], ["Hf", 0.9717, 0.7992, 0.6757], ["O", 0.0376, 0.4334, 0.7528], ["O", 0.2262, 0.5185, 0.8973], ["O", 0.1104, 0.8856, 0.7817], ["O", 0.8568, 0.7899, 0.7885], ["O", 0.29, 0.2265, 0.5572], ["B", 0.9504, 0.0752, 0.9502], ["O", 0.5625, 0.7204, 0.8662], ["O", 0.3767, 0.461, 0.4507], ["Hf", 0.3126, 0.0163, 0.8967], ["O", 0.2074, 0.1726, 0.651], ["O", 0.9916, 0.3902, 0.8189], ["O", 0.9471, 0.0537, 0.9113], ["O", 0.4821, 0.7084, 0.9541], ["O", 0.9638, 0.4097, 0.4511], ["O", 0.4496, 0.1652, 0.518], ["O", 0.7533, 0.895, 0.8758], ["O", 0.0481, 0.9352, 0.6459], ["O", 0.5283, 0.3309, 0.8621], ["O", 0.468, 0.0789, 0.8777], ["O", 0.9776, 0.1809, 0.8371], ["O", 0.2436, 0.7723, 0.459], ["O", 0.1973, 0.9212, 0.8536], ["O", 0.4653, 0.1604, 0.7968], ["Hf", 0.6668, 0.92, 0.6627], ["B", 0.3104, 0.4761, 0.7933], ["Hf", 0.0056, 0.7781, 0.8209], ["O", 0.8927, 0.9897, 0.9744], ["B", 0.9876, 0.1358, 0.7276], ["O", 0.1869, 0.13, 0.8697], ["O", 0.5079, 0.2627, 0.9501], ["O", 0.5524, 0.9026, 0.6214], ["B", 0.736, 0.3643, 0.7858], ["O", 0.0972, 0.3243, 0.871], ["O", 0.7509, 0.2521, 0.4585], ["O", 0.0786, 0.6277, 0.7989]]}, "definitions": "The barrier for holes is the channel's valence edge less the insulator's, and that for electrons is the insulator's conduction edge less the channel's. By our own rule, the glass's valence edge passes over one filled level for every 20 anions, which in oxides usually puts it 0.2 to 0.7 eV under the highest, and with nitrogen can put it further. Its conduction edge passes over up to as many empty levels that are spread over fewer than ten atoms.", "run_times": ["r²SCAN and HSE06 on the channel's crystal in our DFT code (8 atoms): 227 s on 16 vCPUs (AMD EPYC).", "melt, quench and vibrations of the glass with PET-MAD, 6 runs (110 atoms): 899 to 1,088 s each on 4 vCPUs (Intel Xeon).", "r²SCAN relaxation of the glass in our DFT code, 6 runs (110 atoms): 247 to 1,365 s each on 16 vCPUs (AMD EPYC, Intel Xeon).", "levels of the glass in our DFT code, once with HSE06 and twice with dielectric-dependent PBE0, 6 runs (110 atoms): 320 to 625 s each on 16 vCPUs (AMD EPYC, Intel Xeon).", "melt and quench of the insulator on the channel with PET-MAD, 10 runs (236 atoms): 1,027 to 1,796 s each on 16 vCPUs (AMD EPYC).", "r²SCAN relaxation of the stack in our DFT code, 10 runs (236 atoms): 247 to 826 s each on 16 vCPUs (AMD EPYC, Intel Xeon)."]}